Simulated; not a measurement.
{"formula": "TiSnO4", "space_group": "I4_1md", "property": "point defect", "of": {"defect": "Ti vacancy"}, "method": {"name": "r²SCAN supercell at one k-point, searched from several starting structures in PBEsol, corrected for its size, and set against HSE06's band edges", "program": "VASP 6.6.1, with our DFT code for the band edges and the permittivity, our DFT code for the search for higher spins, and pydefect 0.10.1 for the correction", "known_error": "This sort of defect wasn't checked systematically, but donors' levels deeper than 0.1 eV were 0.4 eV from measured ones on average, and anion vacancies' 0.6 eV, and localised holes were up to 0.8 eV too deep; formation energies were 0.5 eV off for Schottky and Frenkel pairs, nearly all in halides, and a like calculation of neutral oxygen vacancies was 0.8 eV off."}, "notes": ["Charges from +4 to −4 were calculated, in a supercell of 96 atoms whose images lie 11.2 Å apart. There, at one mean-value k-point, away from Γ, VASP relaxed 50 defect structures with PBEsol, and then, with r²SCAN, the best at each charge that the defect held. A relaxation stops, often at its first step in the second functional, once it is predicted to gain under 4 meV more in the first or 8 meV in the second, and that gain is counted. One that runs out of steps may have up to 50 meV left. The size correction (after Kumagai and Oba) uses a static permittivity of 26 to 137 by axis.", "At a charge of −2 or above, the vacancy's holes can bond the anions around it in many ways. So further starting structures brought those anions together, or moved one towards the empty site. The most promising new structures, if any, were also relaxed in r²SCAN, and count where it finds them clearly lower. A still lower one isn't ruled out.", "The remaining notes are on the crystal's structure and ground state.", "The gap in r²SCAN is typically 20 to 30% too narrow, by our tests."], "caution": "Some of these results are doubtful; see the notes after them.", "values": {"host_band_gap_eV": 3.44, "stable_charges": null, "transition_levels": [{"charges": "+4/+2", "above_valence_band_eV": null, "below_conduction_band_eV": null}, {"charges": "+2/+1", "above_valence_band_eV": null, "below_conduction_band_eV": null}, {"charges": "+1/-3", "above_valence_band_eV": null, "below_conduction_band_eV": null}, {"charges": "-3/-4", "above_valence_band_eV": 1.4, "below_conduction_band_eV": 2.03, "kind": "hole localised at the defect"}], "formation_energy_with_fermi_level_at_valence_band_top_eV": {"+4": null, "+3": 4.78, "+2": null, "+1": null, "0": null, "-1": null, "-3": null, "-4": null}, "formation_energy_with_fermi_level_in_mid_gap_eV": null, "growth_for_these_energies": {"favours_the_defect": "most", "chemical_potentials_from_elements_at_0_K_eV": {"Ti": -7.78}, "in_equilibrium_with": ["the phases into which the crystal would decompose, in its place", "O₂ gas at 1000 K and 1 bar", "solid TiO₂ from the Materials Project"]}, "opposite_growth": {"chemical_potentials_from_elements_at_0_K_eV": {"Ti": -4.37}, "in_equilibrium_with": ["the phases into which the crystal would decompose, in its place", "elemental Sn", "solid SnO₂ from the Materials Project", "solid TiO₂ from the Materials Project"], "adds_to_formation_energy_eV": 3.41}, "unpaired_electrons": {"+4": 2, "+2": null, "+1": null, "-3": null, "-4": null}}, "structure": {"cell": {"a": 6.618, "c": 6.177}, "sites": [["Ti", "4a", 0, 0, 0], ["Sn", "4a", 0, 0, 0.4978], ["O", "8b", 0, 0.1932, 0.7589], ["O", "8b", 0, 0.1965, 0.2363]], "relaxed_in": "r²SCAN", "starting_structure": "a calculated one from the Alexandria database"}, "ground_state": {"method": "r²SCAN", "program": "our DFT code", "energy_above_hull_meV_per_atom": 49, "magnetic_order": "none"}, "notes_on_the_results": {"notes": ["Aligned by the mean electrostatic potential, HSE06's valence-band top lies 0.75 eV below r²SCAN's, and its conduction-band bottom 0.50 eV above r²SCAN's, whose gap is 2.18 eV with the supercell's settings. These values leave out spin–orbit coupling, which hardly changes the ground state's gap. Unless it is said below, a deep level stays put while those edges move, so its depth changes by that edge's shift.", "At the level (−3/−4) the hole is localised on a single O (one with 2 Sn neighbours). Its energy is taken from the orbital that it empties, in the distorted cell with that orbital filled, since r²SCAN would spread it out, and moves with the valence-band top from r²SCAN to HSE06.", "At a charge of −4, its 6 nearest O (at first 1.95 to 2.01 Å away) move about 0.2 Å outwards. At a charge of +1, with one unpaired electron and 77% of the atoms' spin on two O, one O atom nearby moves 1.8 Å, into the empty site, and then has 2 O at 1.35 to 1.39 Å. At a charge of +4, with two unpaired electrons and 77% of the atoms' spin on four O, one O atom nearby moves 1.8 Å, into the empty site, and then has 2 O at 1.34 to 1.38 Å, while one other O atom moves 1.2 Å, and 5 atoms have between them formed 3 O–O bonds of 1.34 to 1.38 Å. At a charge of −3 the defect has the localised hole. 83% of its orbital is on one O. The O's 2 bonds to Sn, of 1.94 Å, lengthen by 0.10 Å.", "These energies put the crystal 49 meV per atom above its competing phases of other formulas, so it is taken as level with them, which narrows the chemical potentials' range or fixes them.", "Where a closed shell's last filled and first empty orbitals lay close in energy and were at least partly localised, our DFT code relaxed it in r²SCAN both without spin and as a triplet. For the charge of +4, where they lay 0.29 eV apart, the triplet was then relaxed in VASP too, and there it lies 0.54 eV lower than the closed shell, and so takes its place. For the charge of +2, where they lay 0.10 eV apart, the triplet was then relaxed in VASP too, and there it lies 0.36 eV lower than the closed shell, and so takes its place. No state with opposed spins and no net moment was sought.", "This method gives each carrier all of its band edge's move from r²SCAN to HSE06, or none of it, though a carrier may really take a part. Carriers that several atoms near the defect share are given none, which may leave the calculated state too low at a charge of +4, +2, +1 and −2. So the energy at a charge of +4 or −2 turns on that, and isn't settled. That leaves the list of stable charges and the levels (+4/+1) and (+1/−3) unsettled.", "The state at a charge of +2 came out unstable beside a stable one with an odd electron, from whose structure it wasn't started. So a lower form or spin of it may have been missed, and its energy and levels aren't settled. With the Fermi level at the conduction-band bottom, Sn on Ti's site and a distant vacancy of Sn together seem to cost less, so there this vacancy may turn into such a pair. By this method a hole also traps itself in the perfect crystal, by 0.21 eV, so no more than the rest of its depth binds it to the defect.", "O₂ is taken as no richer than at 1000 K and 1 bar, and all else is at 0 K. With the Fermi level near enough to the conduction-band bottom its energy is below zero, so it would form until it had pushed the Fermi level back.", "Its structure at a charge of +2 isn't described here, and may differ by bonds that are broken or made. Each charge's spin was chosen at a k-point that splits degenerate levels, and in PBEsol unless another came close there or a triplet was run as above, so a higher one may be the true one. Only the nearest neighbours are listed, so longer bonds may be left out. In such a compound of Ti, HSE06's gap may be too wide as well as too narrow, and the levels' depths err with it. The edges' error also passes into the formation energies of charged states, and of those with a shallow or localised carrier.", "Separate calculations, on this crystal or similar ones, suggest that, at a charge of +2, +1, 0, −1, −2, −3 or −4, the vacancy may have a lower structure than this search found. So the values that this is estimated to change most aren't given, and others may be off by some tenths of an eV. The other values and notes are for the structures that were found, which may persist behind a barrier that wasn't calculated.", "The remaining notes are on the crystal's structure and ground state.", "Another structure of this formula, one from the Materials Project in space group Cmmm, lies 24 meV per atom below the crystal."]}, "run_times": {"this_property": ["Our DFT code, r²SCAN single point (12 atoms, 4×4×4 k-mesh): 8 s on 4 vCPUs (AMD EPYC).", "Our DFT code, HSE06 single point (12 atoms, 4×4×4 k-mesh): 14 s on 16 vCPUs (AMD EPYC).", "Our DFT code, r²SCAN single point with band energies (12 atoms, 5×5×5 k-mesh, bands at 4 k-points): 9 s on 4 vCPUs (AMD EPYC).", "Our DFT code, r²SCAN DFPT Γ-point phonons, permittivity and Born charges with their ground state (12 atoms, 5×5×5 k-mesh, further k-points of its own for the field's response): 26 s on 16 vCPUs (AMD EPYC).", "Our DFT code, r²SCAN DFPT Γ-point phonons with their ground state (12 atoms, 8×8×8 k-mesh): 53 s on 16 vCPUs (AMD EPYC).", "pydefect, finite-size charge corrections, 56 runs: 2 to 5 s each on 4 vCPUs, summing to 2.2 min.", "Our DFT code, r²SCAN relaxation of a supercell's atoms, to compare its spins, 4 runs (95 atoms, 1 k-point): from 69 s (3 steps) to 21 min (spin-polarised, 8 steps) on 4 vCPUs (Intel Xeon), summing to 32 min.", "Its runs, timed or not, include those on the perfect crystal, and any on an element, but not those behind its hull of competing phases."]}}